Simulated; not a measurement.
{"property": "formation energy and charge levels of a defect in a 2D semiconductor or insulator", "host": "monolayer GaS (GaSe type)", "formula": "GaS", "defect": "an adatom of Ni", "symbol": "Ni_ad", "series": ["Adatoms on monolayer GaS, with what is put in changing", "Monolayers with Ni as an adatom, with the host changing"], "method": "Plane-wave PAW DFT in our DFT code, on a free-standing monolayer that repeats only in its plane, with no symmetry and no vibrations. r²SCAN+rVV10 made 106 rough relaxations in a cell of 48 sites at one k-point, from different sites, remade bonds, random moves and net spins, and from the lowest neutral shapes among 120 relaxations in the learned potential PET-MAD and in another. r²SCAN+rVV10 relaxed the lowest few at each charge in the main cell of 144 sites at Γ, and HSE06, which has no dispersion here, relaxed the lowest few of those, and each charge's shape at the next. r²SCAN+rVV10 also tried HSE06's lowest. rev-vdW-DF2 relaxed only r²SCAN+rVV10's lowest, or failing that HSE06's. Each of these three functionals has its own lattice, which is held. Forces were brought under 0.025 eV/Å. The charges from −2 to +2 were tried. The screened hybrid is a single point on HSE06's structure. It is r²SCAN with a share of exact exchange that follows the sheet's calculated screening, from 15% at short range to 100% at long range. Spin–orbit coupling is only in the values that name it, which are single points with any moment along the normal. Each listed charge's lowest state in the main cell was tested by our DFT code's search for lower electronic states. A charged cell is corrected to a lone defect by our own form of the dielectric-slab correction (after Komsa and others, Phys. Rev. X 4, 031044), with r²SCAN+rVV10's static polarisabilities and the far atoms' potentials.", "lab_check_and_known_error": "This kind missed its lab check for levels, sites and ionisation energies, and passed it for the type of doping. The levels were measured by tunnelling in Mo and W dichalcogenides on substrates, while these sheets are free, and are themselves uncertain by 0.1 to 0.35 eV. With spin–orbit shifts added, HSE06's one-electron levels missed 21 measured depths by 0.30 eV on average (14% of the gap, against a mark of 10%), mostly by being shallower, and ordered 87% of clearly different pairs rightly. Its charge transition levels missed 12 by 0.29 eV (15%), the screened hybrid's by 0.27 (14%), and both ordered only 55% rightly. HSE06 had the measured type of doping in 24 of 26 cases, and the site, shape or spin in 10 of 14, some of them measured on thicker crystals, and two hosts' ionisation energies missed by 3% on average. Before doubtful measurements were set aside those were 25 of 29, 10 of 15 and, for three hosts, 6%. No formation energy was checked against a measurement. In r²SCAN+rVV10, and mostly in Mo and W dichalcogenides, a cell about twice as large moved formation energies and levels by 0.02 eV on average (under 1% of the mean energy or gap), though a shallow carrier's can move by 0.2. In that functional VASP repeated 49 formation energies to 0.02 eV on average (0.7% of their mean size), and 99 levels to under 0.01 eV (0.3% of the gap). In 59 cases from across this kind, a search with three times the starts found an HSE06 state that was over 0.1 eV lower (4% of a typical gap) at 10 of 195 charges, by up to 0.85 eV, though at none in a Mo or W dichalcogenide.", "definitions": "A defect counts as named while its guests stay near their sites and no other atom leaves its own by most of a bond. Other defects of the same atoms, such as swaps, weren't searched in full. Charge transition levels are thermodynamic, between the lowest shapes and spins found at each charge, and include the weakly screened energy of charging a sheet in vacuum. Of the band gaps, only the screened hybrid's and G₀W₀'s have that energy too, so a level just beyond another method's edge (a negative depth) can be inside a free sheet's gap. The screened hybrid's depths can be a few tenths of an eV too large, as its gap is mostly wider than G₀W₀'s and lacks spin–orbit coupling. A substrate or a dielectric would narrow the gap, and make donors and acceptors shallower. A carrier spreads over the cell if its mean weight on the outer half of the atoms is over 60% of that on all. A charge that is only such a carrier isn't counted, and a method that doesn't hold a charge has no value for its levels. A defect that is positive at mid-gap acts as a donor, and one that is negative as an acceptor, while a neutral one may still be a deep trap. There two charges are given where a level lies within 0.1 eV, and a neutral defect's spread carrier counts as given up. The screening length is 2π times the in-plane polarisability. One-electron levels are Kohn–Sham eigenvalues above that method's valence band, aligned by the far atoms with no charge correction. They're among the ten bands on either side of the last filled one, less those that spread over the cell. Without spin or spin–orbit coupling each holds two electrons. HSE06's solid reservoirs have r²SCAN+rVV10's cells, which are scaled to its own minimum unless they hold layers, chains or molecules. In a limit that is rich in one of the host's elements, the monolayer sets the other's, and no further compound is considered. A method in which the monolayer is unstable against its elements has no such limits. Heights count from the bent sheet, and nearest atoms are in Å from the defect's middle, with z along the normal. Moments are Hirshfeld's. A small v is a vacancy.", "notes": ["The functionals differ over magnetic metals, and HSE06 suits them least, so formation energies from metallic Ni are less sure, though the levels don't rest on that. In HSE06, r²SCAN+rVV10 and rev-vdW-DF2 that metal has 0.9, 0.7 and 0.6 μB, and a cohesion of 3.4, 4.8 and 4.9 eV an atom.", "In HSE06 neutral Ni_ad is metastable, since a separate search found the same atom 0.83 eV lower inside the layer. No barrier between them was calculated.", "Ni_ad(-2) fits the model of its charge poorly, so its correction is less sure.", "In HSE06 the charge -1 is stable over less than 0.15 eV, which is within the method's error."], "host_values": {"lattice_constants_Å": {"HSE06": [3.598], "r²SCAN+rVV10": [3.577], "rev-vdW-DF2": [3.61]}, "bonds_in_HSE06_Å": {"Ga–S": [2.33], "Ga–Ga": [2.46]}, "band_gap_eV": {"HSE06": 3.24, "screened hybrid": 4.29, "r²SCAN+rVV10": 2.81, "rev-vdW-DF2": 2.43, "r²SCAN+rVV10 with spin–orbit coupling": 2.8, "G₀W₀ from r²SCAN, on HSE06's structure": 4.25}, "valence_band_from_the_vacuum_eV": {"HSE06": -6.78, "screened hybrid": -7.34, "r²SCAN+rVV10": -6.49, "rev-vdW-DF2": -6.45, "r²SCAN+rVV10 with spin–orbit coupling": -6.49}, "static_screening_length_in_r²SCAN+rVV10_Å": 32.8, "carriers_trapped_by_the_perfect_sheet": {"about": "In the same cells and methods, the sheet with no defect was searched for a pair of holes or of electrons that traps itself, from joined atoms and broken bonds, and in HSE06 for a single carrier, from a few distortions. A positive depth means that they are lower trapped than in the band, and a negative one that the state is metastable. No barrier to trapping was calculated, and none of this was checked against a measurement.", "states": [{"carriers": "two electrons", "structure_in_HSE06": "Of the host's atoms, these have drawn together: Ga–Ga from 4.36 to 2.71 Å. Of the host's atoms, these have drawn apart: Ga–S from 2.33 to 3.26 Å and Ga–S from 2.33 to 3.27 Å.", "transition": "(0/-2)", "below_the_conduction_band_eV": {"HSE06": -0.64, "screened hybrid": -0.13, "r²SCAN+rVV10": -0.77}}, {"carriers": "a hole", "structure_in_HSE06": "No bond is made or broken. The largest moment is 0.12 μB, on Ga.", "transition": "(+1/0)", "above_the_valence_band_eV": {"HSE06": -0.27, "screened hybrid": 0.25}}, {"carriers": "two holes", "structure_in_HSE06": "Of the host's atoms, these have drawn apart: Ga–Ga from 2.46 to 4.32 Å.", "transition": "(+2/0)", "above_the_valence_band_eV": {"HSE06": -0.43, "screened hybrid": 0.01, "r²SCAN+rVV10": -0.83}}]}, "formation_energy_eV_per_formula_unit": {"HSE06": -1.55, "r²SCAN+rVV10": -1.46, "rev-vdW-DF2": -1.28}}, "formation_energy_when_neutral_eV": {"from fcc Ni": {"HSE06": 1.67, "r²SCAN+rVV10": 1.92, "rev-vdW-DF2": 1.71}}, "energy_released_as_the_free_neutral_atom_joins_the_sheet_eV": {"HSE06": 1.7, "r²SCAN+rVV10": 2.93, "rev-vdW-DF2": 3.17}, "charge_with_the_Fermi_level_at_mid_gap": {"HSE06": "0", "screened hybrid": "0", "r²SCAN+rVV10": "0", "rev-vdW-DF2": "0"}, "charges_stable_within_the_gap": {"HSE06": [1, 0, -1], "screened hybrid": [1, 0, -1, -2]}, "charge_transition_levels": [{"transition": "(+2/+1)", "from_the_vacuum_eV": {"HSE06": -7.52, "screened hybrid": -7.43, "r²SCAN+rVV10": -7.34, "rev-vdW-DF2": -7.41, "r²SCAN+rVV10 with spin–orbit coupling": -7.33}, "above_the_valence_band_eV": {"HSE06": -0.75, "screened hybrid": -0.1, "r²SCAN+rVV10": -0.84, "rev-vdW-DF2": -0.96, "r²SCAN+rVV10 with spin–orbit coupling": -0.84}, "below_the_conduction_band_eV": {"HSE06": 3.99, "screened hybrid": 4.39, "r²SCAN+rVV10": 3.65, "rev-vdW-DF2": 3.39, "r²SCAN+rVV10 with spin–orbit coupling": 3.65}, "notes_on_the_results": {"caution": ["In HSE06 and the screened hybrid the perfect sheet's own level for trapped holes is deeper than this one or within 0.2 eV of it, so in this step the defect holds them little better, if at all."]}}, {"transition": "(+1/0)", "from_the_vacuum_eV": {"HSE06": -5.42, "screened hybrid": -5.69, "r²SCAN+rVV10": -6.2, "rev-vdW-DF2": -6.54, "r²SCAN+rVV10 with spin–orbit coupling": -6.2}, "above_the_valence_band_eV": {"HSE06": 1.35, "screened hybrid": 1.64, "r²SCAN+rVV10": 0.29, "rev-vdW-DF2": -0.09, "r²SCAN+rVV10 with spin–orbit coupling": 0.29}, "below_the_conduction_band_eV": {"HSE06": 1.88, "screened hybrid": 2.65, "r²SCAN+rVV10": 2.51, "rev-vdW-DF2": 2.52, "r²SCAN+rVV10 with spin–orbit coupling": 2.51}}, {"transition": "(0/-1)", "caution": "Some of these results are doubtful; see the notes after them.", "from_the_vacuum_eV": {"HSE06": -3.65, "screened hybrid": -3.65, "r²SCAN+rVV10": -3.62, "rev-vdW-DF2": -3.86, "r²SCAN+rVV10 with spin–orbit coupling": -3.62}, "above_the_valence_band_eV": {"HSE06": 3.12, "screened hybrid": 3.69, "r²SCAN+rVV10": 2.88, "rev-vdW-DF2": 2.59, "r²SCAN+rVV10 with spin–orbit coupling": 2.87}, "below_the_conduction_band_eV": {"HSE06": 0.11, "screened hybrid": 0.6, "r²SCAN+rVV10": -0.07, "rev-vdW-DF2": -0.16, "r²SCAN+rVV10 with spin–orbit coupling": -0.07}, "notes_on_the_results": {"caution": ["At the charge -1 the same atoms were 0.9 eV lower as another defect, in r²SCAN+rVV10's rough search, which isn't counted."]}}, {"transition": "(-1/-2)", "caution": "Some of these results are doubtful; see the notes after them.", "from_the_vacuum_eV": {"HSE06": -3.24, "screened hybrid": -3.27, "r²SCAN+rVV10": -3.24, "rev-vdW-DF2": -3.52, "r²SCAN+rVV10 with spin–orbit coupling": -3.24}, "above_the_valence_band_eV": {"HSE06": 3.53, "screened hybrid": 4.06, "r²SCAN+rVV10": 3.25, "rev-vdW-DF2": 2.93, "r²SCAN+rVV10 with spin–orbit coupling": 3.25}, "below_the_conduction_band_eV": {"HSE06": -0.29, "screened hybrid": 0.23, "r²SCAN+rVV10": -0.44, "rev-vdW-DF2": -0.5, "r²SCAN+rVV10 with spin–orbit coupling": -0.44}, "notes_on_the_results": {"caution": ["At the charge -1 the same atoms were 0.9 eV lower as another defect, in r²SCAN+rVV10's rough search, which isn't counted."]}}], "agreement_of_the_methods": "HSE06, r²SCAN+rVV10 and rev-vdW-DF2 agree on the sign of the formation energy from the elements, and span 0.25 eV, or 13% of the largest. HSE06, screened hybrid, r²SCAN+rVV10 and rev-vdW-DF2 agree on its charge at mid-gap. From the vacuum, the 4 functionals' (+2/+1) levels span 0.18 eV, or 6% of HSE06's gap. From the vacuum, the 4 functionals' (+1/0) levels span 1.12 eV, or 35% of HSE06's gap. From the vacuum, the 4 functionals' (0/-1) levels span 0.24 eV, or 7% of HSE06's gap. From the vacuum, the 4 functionals' (-1/-2) levels span 0.28 eV, or 9% of HSE06's gap.", "states": [{"charge": 2, "method": "HSE06", "net_spin_μB": 2, "structure": "One Ni lies 1.15 Å beyond the sheet's outer plane of atoms, in a hollow, with 3 S at 2.29 Å.", "largest_moments_μB": ["Ni 1.60", "S 0.07", "S 0.07", "S 0.07"], "Bader_charges_e": ["Ni +0.95"], "one_electron_levels_in_the_gap_eV": {"HSE06": ["2.37: up, empty, 37% on Ni, 34% on Ga, 29% on S", "2.95 (×2): up, empty, 61% on Ga, 37% on S", "0.94 (×2): down, empty, 72% on Ni, 18% on S, 10% on Ga", "2.59: down, empty, 43% on Ga, 30% on S, 27% on Ni", "2.96 (×2): down, empty, 61% on Ga, 37% on S"], "r²SCAN+rVV10 with spin–orbit coupling": ["0.20 (×2): empty", "2.03: empty", "2.23: empty", "2.54 (×4): empty", "2.79 (×2): empty"]}, "charge_correction_eV": 3.28, "nearest_atoms": ["Ni 0.00 0.00 3.34", "S 1.71 0.98 2.17", "S -1.71 0.98 2.17", "S 0.00 -1.97 2.17", "Ga 0.00 2.18 1.02", "Ga -1.89 -1.10 1.02", "Ga 1.89 -1.10 1.02"], "next_states_found": [{"higher_by_eV": {"HSE06": 0.13}, "net_spin_μB": 2, "structure": "One Ni lies 1.21 Å beyond the sheet's outer plane of atoms, in line with a site of Ga along the normal, with 3 S at 2.30 Å and 1 Ga at 2.64 Å. The sheet bends by 0.1 Å across the cell."}, {"higher_by_eV": {"HSE06": 1.43}, "net_spin_μB": 0, "structure": "One Ni lies 1.12 Å beyond the sheet's outer plane of atoms, in line with a site of Ga along the normal, with 3 S at 2.18, 2.30 and 2.32 Å and 1 Ga at 2.54 Å. The sheet bends by 0.2 Å across the cell."}]}, {"charge": 1, "method": "HSE06", "net_spin_μB": 1, "structure": "One Ni lies 1.17 Å beyond the sheet's outer plane of atoms, in line with a site of Ga along the normal, with 3 S at 2.33 and 2.35 (×2) Å and 1 Ga at 2.48 Å.", "largest_moments_μB": ["Ni 0.96"], "Bader_charges_e": ["Ni +0.60"], "one_electron_levels_in_the_gap_eV": {"HSE06": ["3.03: up, empty, 50% on Ga, 34% on S, 17% on Ni", "3.12: up, empty, 61% on Ga, 38% on S", "3.07: down, empty, 54% on Ga, 35% on S, 11% on Ni", "3.12: down, empty, 61% on Ga, 38% on S"], "r²SCAN+rVV10 with spin–orbit coupling": ["0.07: filled", "0.45: filled", "1.36: empty", "2.59: empty", "2.65 (×2): empty", "2.68 (×3): empty"]}, "charge_correction_eV": 0.85, "nearest_atoms": ["Ni 0.00 0.00 3.38", "S 1.74 -1.00 2.19", "S -1.75 -1.03 2.20", "S 0.02 2.03 2.20", "Ga -0.02 0.01 0.90"], "next_states_found": [{"higher_by_eV": {"HSE06": 0.04}, "net_spin_μB": 1, "structure": "One Ni lies 1.19 Å beyond the sheet's outer plane of atoms, in a hollow, with 3 S at 2.36 Å."}]}, {"charge": 0, "method": "HSE06", "net_spin_μB": 0, "structure": "One Ni lies 2.25 Å from the sheet's middle plane, in a hollow, with 3 S at 2.20 Å and 3 Ga at 2.38 Å.", "Bader_charges_e": ["Ni +0.08"], "one_electron_levels_in_the_gap_eV": {"HSE06": ["0.14: filled, 41% on S, 31% on Ni, 29% on Ga", "0.28 (×2): filled, 46% on Ni, 40% on S, 14% on Ga"], "r²SCAN+rVV10 with spin–orbit coupling": ["0.18 (×2): filled", "0.23 (×2): filled", "0.36 (×2): filled", "0.50 (×2): filled", "0.57 (×2): filled"]}, "nearest_atoms": ["Ni 0.00 0.00 2.30", "S 0.00 -2.20 2.43", "S -1.90 1.10 2.43", "S 1.91 1.10 2.43", "Ga -1.85 -1.07 1.27", "Ga 1.86 -1.07 1.27", "Ga 0.00 2.14 1.27"], "next_states_found": [{"higher_by_eV": {"HSE06": 1.2}, "net_spin_μB": 2, "structure": "One Ni lies 1.37 Å beyond the sheet's outer plane of atoms, in line with a site of Ga along the normal, with 3 S at 2.41 and 2.46 (×2) Å and 1 Ga at 2.57 Å."}]}, {"charge": -1, "method": "HSE06", "net_spin_μB": 1, "structure": "One Ni lies 0.23 Å beyond the sheet's outer plane of atoms, in a hollow, with 2 S at 2.10 Å and 3 Ga at 2.24, 2.82 and 2.94 Å. Of the host's atoms, these have drawn apart: Ga–S from 2.33 to 2.96 Å and Ga–S from 2.33 to 3.34 Å.", "largest_moments_μB": ["Ga 0.29", "Ga 0.09", "Ga 0.09", "S 0.07", "S 0.06", "Ga 0.05"], "Bader_charges_e": ["Ni +0.11"], "one_electron_levels_in_the_gap_eV": {"HSE06": ["0.03 (×2): up, filled, 60% on S, 34% on Ga, 6% on Ni", "0.12: up, filled, 57% on Ni, 27% on S, 16% on Ga", "0.16: up, filled, 41% on S, 39% on Ni, 20% on Ga", "0.40: up, filled, 60% on Ni, 28% on S, 12% on Ga", "0.53: up, filled, 59% on Ni, 21% on S, 19% on Ga", "2.03: up, filled, 64% on Ga, 34% on S", "0.04 (×2): down, filled, 62% on S, 34% on Ga", "0.12: down, filled, 57% on Ni, 27% on S, 16% on Ga", "0.19: down, filled, 41% on S, 40% on Ni, 19% on Ga", "0.39: down, filled, 58% on Ni, 29% on S, 13% on Ga", "0.51: down, filled, 57% on Ni, 23% on S, 20% on Ga", "3.01: down, empty, 64% on Ga, 35% on S"], "r²SCAN+rVV10 with spin–orbit coupling": ["0.03 (×2): filled", "0.05: filled", "0.16: filled", "0.19: filled", "0.49 (×2): filled", "0.58 (×2): filled", "0.69 (×2): filled", "0.88 (×2): filled", "1.85: filled", "2.54: empty"]}, "charge_correction_eV": 0.77, "nearest_atoms": ["Ni 0.00 0.00 2.61", "S -0.99 1.84 2.82", "S 1.05 -1.84 2.64", "Ga -1.53 -0.45 1.03", "Ga 0.75 2.44 1.41", "Ga 2.57 -0.69 1.35", "S 2.66 1.44 2.37", "S -2.94 -1.79 2.35"], "next_states_found": [{"higher_by_eV": {"HSE06": 0.24}, "net_spin_μB": 1, "structure": "One Ga lies 0.60 Å inwards and 0.85 Å sideways from a site of Ga, with 1 Ni at 2.18 Å, 1 Ga at 2.40 Å and 2 S at 2.66 Å. From it, that site's other neighbours are 1 S at 3.64 Å. One Ni lies 1.38 Å outwards and 0.05 Å sideways from a site of Ga, with 1 Ga at 2.18 Å and 3 S at 2.18 and 2.20 (×2) Å."}, {"higher_by_eV": {"HSE06": 0.39}, "net_spin_μB": 1, "structure": "One Ni lies 2.14 Å from the sheet's middle plane, in a hollow, with 3 S at 2.26 Å and 3 Ga at 2.29 Å."}]}, {"charge": -2, "method": "HSE06", "net_spin_μB": 0, "structure": "One Ni lies 0.24 Å beyond the sheet's outer plane of atoms, in a hollow, with 2 S at 2.12 Å and 3 Ga at 2.29, 2.82 and 2.90 Å. Of the host's atoms, these have drawn together: Ga–Ga from 3.60 to 2.48 Å. Of the host's atoms, these have drawn apart: Ga–S from 2.33 to 3.08 Å, Ga–S from 2.33 to 3.11 Å and Ga–S from 2.33 to 3.36 Å.", "Bader_charges_e": ["Ni +0.10"], "one_electron_levels_in_the_gap_eV": {"HSE06": ["0.09: filled, 61% on S, 34% on Ga, 5% on Ni", "0.17: filled, 67% on Ni, 18% on S, 15% on Ga", "0.23: filled, 57% on S, 32% on Ga, 12% on Ni", "0.36 (×2): filled, 58% on Ni, 26% on S, 15% on Ga", "0.63: filled, 64% on Ni, 25% on S, 10% on Ga", "0.77: filled, 60% on Ni, 21% on S, 19% on Ga", "1.77: filled, 62% on Ga, 36% on S"], "r²SCAN+rVV10 with spin–orbit coupling": ["0.01 (×2): filled", "0.09 (×2): filled", "0.21 (×2): filled", "0.42 (×2): filled", "0.76 (×2): filled", "0.84 (×2): filled", "0.97 (×2): filled", "1.15 (×2): filled", "1.71 (×2): filled"]}, "charge_correction_eV": 3.1, "nearest_atoms": ["Ni 0.00 0.00 2.64", "S -2.11 0.02 2.67", "S 2.10 -0.13 2.90", "Ga 0.37 1.60 1.04", "Ga 1.76 -1.86 1.45", "Ga -1.84 -1.85 1.36", "S -0.08 -3.04 2.37", "Ga 2.84 1.41 1.24", "S -0.13 3.48 2.38"], "next_states_found": [{"higher_by_eV": {"HSE06": 0.29}, "net_spin_μB": 0, "structure": "One Ga lies 0.66 Å inwards and 1.07 Å sideways from a site of Ga, with 1 Ni at 2.25 Å, 3 Ga at 2.40 and 2.75 (×2) Å and 2 S at 2.68 Å. From it, that site's other neighbours are 1 S at 3.85 Å. One Ni lies 1.30 Å outwards and 0.06 Å sideways from a site of Ga, with 3 S at 2.18 Å and 1 Ga at 2.25 Å."}, {"higher_by_eV": {"HSE06": 0.71}, "net_spin_μB": 2, "structure": "One Ni lies 0.28 Å beyond the sheet's outer plane of atoms, in a hollow, with 2 S at 2.20 and 2.23 Å and 3 Ga at 2.27, 2.58 and 2.84 Å. Of the host's atoms, these have drawn apart: Ga–S from 2.33 to 3.26 Å and Ga–S from 2.33 to 3.44 Å. The sheet bends by 0.2 Å across the cell."}]}], "lowest_neutral_shapes_of_the_search": [{"method": "r²SCAN+rVV10, roughly, in the small cell", "above_the_lowest_eV": 0.0, "net_spin_μB": 0, "structure": "One Ni lies 2.23 Å from the sheet's middle plane, in a hollow, with 3 S at 2.17 and 2.20 (×2) Å and 3 Ga at 2.35 (×2) and 2.39 Å."}, {"method": "r²SCAN+rVV10, roughly, in the small cell", "above_the_lowest_eV": 0.56, "net_spin_μB": 0, "structure": "One Ni lies 0.61 Å beyond the sheet's outer plane of atoms, in line with a site of Ga along the normal, with 3 S at 2.09 and 2.25 (×2) Å and 1 Ga at 2.13 Å. Of the host's atoms, these have drawn apart: Ga–S from 2.33 to 3.07 Å."}, {"method": "r²SCAN+rVV10, roughly, in the small cell", "above_the_lowest_eV": 1.15, "net_spin_μB": 2, "structure": "One Ga lies 0.56 Å inwards and 0.94 Å sideways from a site of Ga, with 1 Ni at 2.29 Å, 3 Ga at 2.40 and 2.85 (×2) Å and 2 S at 2.63 Å. From it, that site's other neighbours are 1 S at 3.62 Å. One Ni lies 1.52 Å outwards from a site of Ga, with 3 S at 2.17 and 2.22 (×2) Å and 1 Ga at 2.29 Å."}, {"method": "r²SCAN+rVV10, roughly, in the small cell", "above_the_lowest_eV": 1.6, "net_spin_μB": 2, "structure": "One Ni lies 0.24 Å beyond the sheet's outer plane of atoms, in a hollow, with 3 S at 2.12, 2.24 and 2.42 Å and 3 Ga at 2.36, 2.46 and 2.93 Å. Of the host's atoms, these have drawn apart: Ga–S from 2.33 to 3.29 Å."}], "run_times": ["r²SCAN+rVV10 single point in our DFT code (48 atoms): 14 s on 4 vCPUs (AMD EPYC).", "r²SCAN+rVV10 rough relaxations of the search, up to eight in turn, in our DFT code, 20 runs (49 atoms): 72 to 2,804 s each on 4 vCPUs (AMD EPYC, Intel Xeon).", "relaxations with a learned potential, and not DFT (49 atoms): 9 s on one shared H100.", "relaxations with the learned potential PET-MAD, and not DFT (49 atoms): 126 s on 16 vCPUs (AMD EPYC).", "r²SCAN+rVV10 single point in our DFT code, 7 runs (144 to 145 atoms): 38 to 214 s each on 16 vCPUs (AMD EPYC, Intel Xeon).", "r²SCAN+rVV10 relaxation in our DFT code, 14 runs (145 atoms): 62 to 666 s each on 16 vCPUs (AMD EPYC, Intel Xeon).", "HSE06 single point in our DFT code (144 atoms): 14 s on one H200.", "HSE06 relaxation in our DFT code, 8 runs (145 atoms): 11 to 34 s each on one H200.", "HSE06 relaxation in our DFT code, 12 runs (145 atoms): 545 to 2,354 s each on 16 vCPUs (AMD EPYC 9755, Intel Xeon, Intel Xeon 6975P-C).", "HSE06 search for a lower electronic state in our DFT code, 2 runs (145 atoms): 2,627 to 3,084 s each on 16 vCPUs (AMD EPYC, Intel Xeon).", "r²SCAN+rVV10 search for a lower electronic state in our DFT code, 7 runs (145 atoms): 243 to 862 s each on 16 vCPUs (AMD EPYC, AMD EPYC 9755, Intel Xeon).", "screened hybrid single point in our DFT code (144 atoms): 35 s on one H200.", "screened hybrid single point with a search for a lower electronic state in our DFT code, 5 runs (145 atoms): 2,054 to 9,481 s each on 32 vCPUs (AMD EPYC, AMD EPYC 9755, Intel Xeon).", "rev-vdW-DF2 single point in our DFT code (144 atoms): 43 s on 16 vCPUs (AMD EPYC).", "rev-vdW-DF2 relaxation with a search for a lower electronic state in our DFT code, 5 runs (145 atoms): 92 to 1,337 s each on 16 vCPUs (AMD EPYC, Intel Xeon, Intel Xeon 6975P-C).", "r²SCAN+rVV10 spin–orbit single point in our DFT code (144 atoms): 12 s on one H200.", "r²SCAN+rVV10 spin–orbit single point with a search for a lower electronic state in our DFT code, 5 runs (145 atoms): 395 to 3,242 s each on 32 vCPUs (Intel Xeon).", "HSE06 search for a lower electronic state in our DFT code (145 atoms): 2,913 s on 32 vCPUs (Intel Xeon).", "HSE06 search for a lower electronic state in our DFT code, in which at least one calculation stopped for want of memory, 3 runs (145 atoms): 1,279 to 3,725 s each on 16 vCPUs (AMD EPYC, AMD EPYC 9755, Intel Xeon).", "HSE06 search for a lower electronic state in our DFT code, 3 runs (145 atoms): 1,234 to 1,419 s each on 60 vCPUs (Intel Xeon)."]}